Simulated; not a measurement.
{"formula": "Ni3InTe2", "space_group": "I4/mmm", "property": "band gap", "method": {"name": "HSE06, without phonons or spin–orbit coupling", "program": "dft", "known_error": "In our tests HSE06 left no gap in two magnets that are measured to have one of about 1 eV or more."}, "notes": ["The calculation keeps the crystal's symmetry, so it could miss a gap that needs orbitals or charges to order, or atoms to pair."], "caution": "Some of these results are doubtful; see the notes after them.", "structure": {"cell": {"a": 3.767, "c": 16.502}, "sites": [["Ni", "2a", 0, 0, 0], ["Ni", "4d", 0, 0.5, 0.25], ["In", "2b", 0, 0, 0.5], ["Te", "4e", 0, 0, 0.1504]], "relaxed_in": "r²SCAN", "starting_structure": "a calculated one from the Alexandria database"}, "values": {"band_gap_eV": 0.0, "sizes_of_the_largest_moments_within_atomic_spheres_μB": {"Ni": 0.65}}, "ground_state": {"method": "r²SCAN", "program": "dft", "energy_above_hull_meV_per_atom": 91, "band_gap_eV": 0.0, "band_gap_with_spin_orbit_eV": 0.0, "magnetic_order": "ferromagnetic", "kind_of_order_is_decided_in_this_method": false}, "notes_on_the_results": {"notes": ["Neither spin has a gap at the Fermi level in HSE06.", "HSE06's run for the gap ends with other moments than the ground state's: the net moment per formula unit goes from 0.95 to 1.40 μB.", "The remaining notes are on the crystal's structure and ground state.", "The magnetic order is undecided, since the lowest states are too close to rank with confidence. DFT often gives a metal weak moments that the real one lacks, so this one's may not be real."]}, "run_times": {"this_property": ["HSE06 single point with band energies, 2 runs (6 atoms, 147 k-points, bands at 4 k-points, spin-polarised): 39 to 40 s each on 16 vCPUs (AMD EPYC).", "PBEsol+U single point, 2 runs (6 atoms, 25 k-points, spin-polarised): 6 s each on 4 vCPUs (Intel Xeon).", "PBEsol+U search for the lowest filling of the orbitals (6 atoms, 25 k-points, spin-polarised, light settings): 14 s on 4 vCPUs (Intel Xeon).", "Together these used 23 vCPU-minutes."]}}